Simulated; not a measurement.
{"formula": "HfTa3Co2", "space_group": "Fmm2", "property": "plasma frequency and Fermi velocity", "method": {"name": "r²SCAN", "program": "The DFT code and BoltzTraP2 26.3.1", "known_error": "In our tests on 28 metals, its plasma frequencies missed the measured ones by 13% in the median and were mostly too high, most of all in the magnets Fe and FeSn, at 1.7 and 2.6 times the measured."}, "notes": ["BoltzTraP2 interpolated the bands from 832 irreducible k-points. The sums over the Fermi surface are at 300 K, without spin–orbit coupling. The plasma frequency is Drude's, unscreened. All electrons are taken to have one mean free path λ, which isn't calculated. Correlations that make electrons heavier are left out.", "The remaining notes are on the crystal's structure and ground state.", "r²SCAN puts the magnetic metals Cr, Fe and Co too low in energy beside many of their compounds, so one that has been made can seem unstable, most of all where that element is among its competing phases."], "structure": {"cell": {"a": 5.065, "b": 8.731, "c": 8.555}, "sites": [["Hf", "4a", 0, 0, 0], ["Ta", "4a", 0, 0, 0.3283], ["Ta", "8c", 0, 0.1615, 0.6605], ["Co", "8b", 0.25, 0.25, 0.4092]], "relaxed_in": "r²SCAN", "starting_structure": "a calculated one from the Open Quantum Materials Database"}, "values": {"plasma_frequency_eV": 2.77, "rms_fermi_velocity_1e5_m_per_s": 2.33, "resistivity_times_mean_free_path_1e-16_ohm_m2": 16.7, "lowest_plasma_frequency_eV": 2.62, "highest_plasma_frequency_eV": 2.97, "resistivity_times_mean_free_path_along_best_axis_1e-16_ohm_m2": 14.8, "resistivity_times_mean_free_path_along_worst_axis_1e-16_ohm_m2": 17.9}, "ground_state": {"method": "r²SCAN", "program": "dft", "energy_above_hull_meV_per_atom": 69, "magnetic_order": "none"}, "notes_on_the_results": {"notes": ["The plasma frequency is 2.97 eV along b, 2.70 along a and 2.62 along c, with a root mean square of 2.77. On their own k-mesh, these sums have 0.85 states per eV and atom at the Fermi level.", "The resistivity times λ is 14.8 × 10⁻¹⁶ Ω m² along b, 17.6 along a and 17.9 along c, with a harmonic mean of 16.7."]}, "run_times": {"this_property": ["r²SCAN single point with band energies, 3 runs (6 atoms, 8×8×8 k-mesh): from 26 s (bands at 136 k-points) to 46 s (bands at 320 k-points) on 4 vCPUs (AMD EPYC), summing to 1.7 min.", "r²SCAN single point with band energies, 2 runs (6 atoms, 8×8×8 k-mesh): 10 s (bands at 343 k-points) and 12 s (bands at 832 k-points) on 16 vCPUs (AMD EPYC).", "BoltzTraP2, band interpolation and Boltzmann transport, 3 runs (6 atoms, 6 bands): from 3 s (136 irreducible k-points) to 5 s (832 irreducible k-points) on 4 vCPUs (AMD EPYC), summing to 12 s.", "Together these used 14 vCPU-minutes."]}}